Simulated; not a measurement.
{"formula": "Li15(NH)7(NH2)", "space_group": "Pc", "property": "refractive index and optical absorption", "method": {"name": "r²SCAN by independent particles, moved to HSE06's gap, without excitons, local fields, phonons or spin–orbit coupling", "program": "dft", "known_error": "In our tests on 54 crystals with direct gaps over 1.2 eV, it missed the refractive index measured below the gap by 3% on average, while Abbe numbers were about a quarter too high, and absorption near the edge was often only half the measured."}, "notes": ["The onsets share the error of HSE06's gap. In our tests on 150 semiconductors to which it gave 1 to 4 eV, HSE06 missed the measured gap by 0.3 eV on average, and was up to about 1 eV too narrow in ionic ones.", "The remaining notes are on the crystal's structure and ground state.", "The gap in r²SCAN is typically 20 to 30% too narrow, by our tests."], "values": {"refractive_index_at_long_wavelengths": 1.79, "electronic_permittivity": 3.19, "refractive_index_at_589_nm": 1.83, "refractive_index_at_589_nm_by_polarisation": {"at 19° from c": 1.81, "along b": 1.83, "at 17° from a": 1.84}, "birefringence_at_long_wavelengths": 0.03, "birefringence_at_589_nm": 0.036, "abbe_number": 27, "onset_of_direct_absorption_at_1_per_μm_eV": 4.02, "onset_above_band_gap_eV": 0.12, "onset_of_direct_absorption_at_10_per_μm_eV": 4.69, "direct_absorption_at_589_nm_per_μm": 0, "efficiency_of_an_ideal_solar_cell_0.5_μm_thick_by_direct_absorption_percent": 0.0}, "structure": {"cell": {"a": 7.054, "b": 10.162, "c": 7.055, "beta": 91.18}, "sites": [["Li", "2a", 0, 0.0951, 0], ["Li", "2a", 0.0524, 0.3658, 0.5038], ["Li", "2a", 0.0582, 0.1319, 0.5117], ["Li", "2a", 0.0974, 0.4043, 0.0101], ["Li", "2a", 0.3016, 0.1121, 0.7385], ["Li", "2a", 0.3041, 0.3899, 0.7199], ["Li", "2a", 0.3124, 0.3915, 0.2942], ["Li", "2a", 0.5464, 0.3901, 0.0206], ["Li", "2a", 0.5594, 0.1279, 0.496], ["Li", "2a", 0.561, 0.2535, 0.777], ["Li", "2a", 0.5685, 0.3796, 0.5019], ["Li", "2a", 0.5971, 0.0961, 0.0076], ["Li", "2a", 0.8064, 0.1162, 0.2715], ["Li", "2a", 0.8182, 0.115, 0.7308], ["Li", "2a", 0.8489, 0.3576, 0.7597], ["N", "2a", 0.0474, 0.0039, 0.7513], ["N", "2a", 0.0749, 0.494, 0.756], ["N", "2a", 0.3159, 0.2563, 0.5203], ["N", "2a", 0.3178, 0.2614, 0.9742], ["N", "2a", 0.5432, 0.4861, 0.7588], ["N", "2a", 0.57, 0.0141, 0.7499], ["N", "2a", 0.79, 0.233, 0.9763], ["N", "2a", 0.8055, 0.2437, 0.5185], ["H", "2a", 0.1535, 0.0654, 0.2515], ["H", "2a", 0.1881, 0.2377, 0.915], ["H", "2a", 0.3113, 0.2, 0.399], ["H", "2a", 0.3244, 0.1999, 0.0884], ["H", "2a", 0.4535, 0.0469, 0.2451], ["H", "2a", 0.6775, 0.4749, 0.261], ["H", "2a", 0.7926, 0.2948, 0.3928], ["H", "2a", 0.8258, 0.2956, 0.0856], ["H", "2a", 0.9527, 0.451, 0.2483]], "relaxed_in": "r²SCAN", "starting_structure": "a calculated one from the Materials Project"}, "ground_state": {"method": "r²SCAN", "program": "dft", "energy_above_hull_meV_per_atom": 5, "magnetic_order": "none"}, "notes_on_the_results": {"notes": ["Every transition is moved up by 0.80 eV, which makes the least direct gap 3.91 eV, as in HSE06. That is also its band gap.", "The transition across r²SCAN's least direct gap, at Γ, is weak: its Kane energy 2|p|²/m is 0.20 eV, as a mean over polarisations. The first transition at that point whose mean Kane energy is 1 eV or more lies 1.70 eV higher.", "The polarisations' onsets lie close together: their spread, from where one reaches 1 per μm to where all do, is 0.07 eV.", "Up to 11 eV, the mean ε₂, smoothed by 0.1 eV, has a peak of 4.2 at 8.9 eV."]}, "run_times": {"this_property": ["HSE06 single point with band energies (64 atoms, 12 k-points, bands at 7 k-points): 52 s on 16 vCPUs (Intel Xeon).", "r²SCAN single point with independent-particle optics (64 atoms, 36 k-points, 18-point k-mesh for the optics, 230 bands, k·p interpolation between the k-points): 67 s on 16 vCPUs (Intel Xeon).", "r²SCAN single point with independent-particle optics (64 atoms, 36 k-points, 1 k-point for the optics, 85 empty bands): 55 s on 16 vCPUs (Intel Xeon).", "Together these used 46 vCPU-minutes."]}}